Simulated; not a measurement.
{"formula": "K2BiHgO4", "space_group": "C2", "property": "effective masses", "method": {"name": "r²SCAN without spin–orbit coupling or phonons, as the bare bands' conductivity masses, averaged over each edge's carriers at 300 K", "program": "The DFT code and BoltzTraP2 26.3.1", "known_error": "We have no test on magnets or on bands as narrow as its holes', whose masses depend strongly on the functional, and whose real carriers often hop as small polarons."}, "notes": ["A carrier's mass is the harmonic mean over directions.", "The distance to the next band is the least at one k-point, among the states within 0.1 eV of the edge.", "Spin–orbit coupling on its heavy atoms can change the masses markedly.", "The moments are held in their order, which a real crystal may have lost at 300 K. Another order, even of nearly the same energy, can halve or double a heavy mass.", "The remaining notes are on the crystal's structure and ground state.", "Where the moments lie on non-metals, the gap in r²SCAN can be far narrower than a hybrid functional's.", "r²SCAN can choose the wrong magnetic order, or give one to a crystal that really has none."], "caution": "Some of these results are doubtful; see the notes after them.", "values": {"electron_mass_mₑ": 1.1, "electron_masses_by_direction_mₑ": {"at 3° from the normal to the ab plane": 0.67, "along b": 1.5, "at 3° from a": 2.2}, "electron_density_of_states_mass_mₑ": 1.2, "effective_density_of_conduction_states_at_300_K_per_cm3": 3.1e+19, "distance_to_the_next_conduction_band_of_its_spin_eV": 2.06, "hole_mass_mₑ": 3.8, "hole_masses_by_direction_mₑ": {"at 8° from the normal to the ab plane": 1.7, "at 8° from a": 10, "along b": 11}, "hole_density_of_states_mass_mₑ": 5.6, "effective_density_of_valence_states_at_300_K_per_cm3": 3.3e+20, "distance_to_the_next_valence_band_of_its_spin_eV": 0.35}, "structure": {"cell": {"a": 7.81, "b": 7.695, "c": 6.039, "beta": 127.71}, "sites": [["K", "2a", 0, 0, 0], ["K", "2b", 0, 0.756, 0.5], ["Bi", "2a", 0, 0.4837, 0], ["Hg", "2b", 0, 0.2597, 0.5], ["O", "4c", 0.1696, 0.3008, 0.9388], ["O", "4c", 0.244, 0.5315, 0.4358]], "relaxed_in": "r²SCAN", "starting_structure": "a calculated one from the Alexandria database"}, "ground_state": {"method": "r²SCAN", "program": "dft", "energy_above_hull_meV_per_atom": 85, "magnetic_order": "antiferromagnetic"}, "notes_on_the_results": {"notes": ["The gap of these bands, 0.84 eV, is well under HSE06's, 1.71, so their edges may be other states than the real ones, or have other shapes.", "The magnetic cell is twice as large as the crystal's primitive cell. That folds the bands, so the next band can be the same one, brought from another wavevector."]}, "run_times": {"this_property": ["r²SCAN single point with band energies, 5 runs (16 atoms, 144 k-points, spin-polarised): from 43 s (bands at 63 k-points) to 2.3 min (bands at 320 k-points) on 16 vCPUs (Intel Xeon), summing to 7.0 min.", "BoltzTraP2, band interpolation and Boltzmann transport (16 atoms, 6 bands, 585 irreducible k-points): 6 s on 4 vCPUs (AMD EPYC).", "Together these used 1.9 vCPU-hours."]}}